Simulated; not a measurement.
{"formula": "Ca2CuO3", "space_group": "Immm", "property": "relaxed structure and ground state", "method": {"name": "vdW-DF-cx", "program": "VASP 6.6.1", "in_general": "The crystal is relaxed with density functional theory in VASP, a plane-wave PAW code, using vdW-DF-cx, a nonlocal van der Waals functional, with spin. DFT starts from a learned potential's guess (PET-MAD or PET-OMat) where that lies near the starting structure, and from the starting structure too where the guess goes far. A few collinear magnetic orders are tried wherever a moment survives, and the relaxation keeps the starting symmetry unless such an order lowers it. All this is at 0 K, for perfectly ordered crystals, without zero-point energy, spin–orbit coupling or a Hubbard U. VASP gives the energies, forces and stresses, and our own optimiser moves the atoms and the cell, with the stress corrected for the finite cutoff."}, "structure": {"cell": {"a": 3.225, "b": 3.788, "c": 12.065}, "sites": [["Ca", "4i", 0, 0, 0.351], ["Cu", "2a", 0, 0, 0], ["O", "2d", 0.5, 0, 0.5], ["O", "4i", 0, 0, 0.1608]], "relaxed_in": "vdW-DF-cx", "starting_structure": "a measured one from the Crystallography Open Database", "before_relaxation": {"space_group": "Immm", "cell": {"a": 3.259, "b": 3.779, "c": 12.239}, "sites": [["Ca", "4i", 0, 0, 0.35], ["Cu", "2a", 0, 0, 0], ["O", "2d", 0.5, 0, 0.5], ["O", "4i", 0, 0, 0.16]]}}, "values": {"volume_Å3_per_atom": 12.28, "density_g_per_cm3": 4.32, "formation_energy_eV_per_atom": -2.331, "band_gap_eV": 0.15, "least_direct_gap_eV": 0.36, "magnetic_order": "antiferromagnetic", "net_spin_moment_μB_per_formula_unit": 0.0, "largest_atomic_spin_moment_μB": 0.21}, "measured": ["Measured at an unlisted temperature: a = 3.259 Å, b = 3.779 Å and c = 12.239 Å (Teske and Müller-Buschbaum, Zeitschrift für anorganische und allgemeine Chemie, 1971; COD 2002257). The relaxed volume is 2.2% smaller. In the measured cell, the relaxed fractional coordinates put every atom within 0.02 Å of its measured place."], "notes_on_the_results": {"notes": ["Relaxed Ca₂CuO₃: space group Immm, 6 atoms in the primitive cell, 12.28 Å³ per atom, 4.32 g/cm³", "Neighbours: Ca has 7 O (1 at 2.29, 2 at 2.42 and 4 at 2.49 Å). Cu has 4 O (2 at 1.89 and 2 at 1.94 Å) [CuO₄ square]. O1 has 2 Cu at 1.89 Å (180° apart) and 4 Ca at 2.42 Å. O2 has 1 Cu at 1.94 Å and 5 Ca (1 at 2.29 and 4 at 2.49 Å). The shortest Ca–Cu distance is 3.07 Å, Ca–Ca 3.23 Å and Cu–Cu 3.23 Å.", "Formation energy: −2.331 eV per atom, from fcc Ca (space group Fm-3m), fcc Cu (space group Fm-3m) and O₂ molecules.", "Magnetism: antiferromagnetic, with no net moment. Spins are opposed in all of the Cu–Cu pairs at 3.23 Å and in all at 3.79 Å. The spins form alternating (110) layers, 2.5 Å apart. The pairs that O bridges at over 140° are Cu–O–Cu at 3.79 Å (180°), all opposed. The moments within atomic spheres, whose radii are about 0.4 of each atom's shortest bond and so grow with it, are Cu ±0.21, O2 ±0.04 μB.", "This is the lowest state found from six collinear starts. On the structure relaxed from parallel spins, rougher runs with fewer k-points give the states these energies in meV per Cu, by the share of Cu–Cu pairs that are opposed: this order (all at 3.23 Å and all at 3.79 Å), −15.5; none at 3.23 Å and all at 3.79 Å, −8.2; no moments, 0. With the full k-points, and relaxed only where that promised a gain, this state lies 5.5 meV per Cu below the state without moments. Relaxing this order promised next to no gain, so its structure is the one to which the parallel start relaxed.", "Band gap (vdW-DF-cx): 0.15 eV, indirect. The least direct gap is 0.36 eV. That is in the zone of the magnetic cell, which is twice as large as the crystal's primitive cell and folds its bands."]}, "run_times": {"this_calculation": ["VASP, vdW-DF-cx single point, 13 runs: from 21 s (6 atoms, 240 k-points, light settings) to 6.0 min (12 atoms, 400 k-points, spin-polarised) on 16 vCPUs, summing to 23 min.", "The learned potential PET-OMat, finite-difference Hessian to precondition DFT's relaxation (6 atoms): 7 s on 4 vCPUs (AMD EPYC).", "VASP, vdW-DF-cx relaxation (6 atoms, 243 k-points, 3 steps): 77 s on 16 vCPUs (AMD EPYC).", "VASP, vdW-DF-cx single point with band energies (12 atoms, 400 k-points, bands at 352 k-points, spin-polarised): 14 min on 16 vCPUs (AMD EPYC).", "Together these used 10 vCPU-hours."]}}